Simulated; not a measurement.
{"formula": "C11H12N4O", "space_group": "P-1", "property": "spin–orbit splittings at the band edges", "method": {"name": "r²SCAN with spin–orbit coupling", "program": "dft", "known_error": "In our tests on 11 semiconductors with no atom heavier than tellurium, r²SCAN's split-off energies were typically 5% under the measured ones (in Carrier and Wei, arXiv:cond-mat/0403409), while its gaps are usually too narrow, and its spin splittings have had only one test against measurement (Sakano et al., arXiv:1205.3005)."}, "notes": ["The bands, and so the gap, were made self-consistent with spin–orbit coupling, with no atom moved.", "The crystal has an inversion, which with time reversal keeps every level twofold, so no band's spins are split.", "Coordinates of k are in the reciprocal axes of the conventional cell.", "The remaining notes are on the crystal's structure and ground state.", "In a crystal of molecules, the gap in r²SCAN+rVV10 was typically 35 to 45% narrower than by G₀W₀ in our tests."], "structure": {"cell": {"a": 7.414, "b": 8.287, "c": 8.352, "alpha": 99.48, "beta": 99.94, "gamma": 89.25}, "sites": [["C", "2i", -0.007, 0.2504, 0.0621], ["C", "2i", 0.088, 0.3369, 0.3666], ["C", "2i", 0.127, 0.2186, 0.9435], ["C", "2i", 0.1681, 0.2598, 0.4943], ["C", "2i", 0.1982, 0.099, 0.4183], ["C", "2i", 0.2754, 0.9624, 0.4958], ["C", "2i", 0.285, 0.3403, 0.9802], ["C", "2i", 0.2923, 0.8077, 0.4035], ["C", "2i", 0.3575, 0.6803, 0.4843], ["C", "2i", 0.3897, 0.8674, 0.7363], ["C", "2i", 0.4043, 0.709, 0.6553], ["H", "2i", 0.0554, 0.6244, 0.9287], ["H", "2i", 0.0423, 0.4604, 0.3627], ["H", "2i", 0.0541, 0.221, 0.8182], ["H", "2i", 0.1247, 0.8328, 0.9824], ["H", "2i", 0.1794, 0.0948, 0.9401], ["H", "2i", 0.204, 0.3122, 0.6225], ["H", "2i", 0.2541, 0.7894, 0.2707], ["H", "2i", 0.3695, 0.5597, 0.414], ["H", "2i", 0.4045, 0.1947, 0.8085], ["H", "2i", 0.4309, 0.8963, 0.8695], ["H", "2i", 0.4551, 0.6132, 0.7245], ["H", "2i", 0.4714, 0.6221, 0.0938], ["O", "2i", 0.2843, 0.47, 0.0789], ["N", "2i", 0.0744, 0.2258, 0.2271], ["N", "2i", 0.1404, 0.0801, 0.2549], ["N", "2i", 0.3276, 0.9918, 0.6603], ["N", "2i", 0.4221, 0.2974, 0.8974]], "relaxed_in": "r²SCAN+rVV10", "starting_structure": "a measured one from the Crystallography Open Database"}, "values": {"r²SCAN_gap_without_the_coupling_eV": 3.37, "r²SCAN_gap_with_the_coupling_eV": 3.37, "valence_top_at": "zone-boundary point k = (0.5, 0, 0)", "conduction_bottom_at": "near k = (0.04, 0.25, 0.17)", "valence_spin_splitting_meV": 0, "valence_spin_splitting_coefficient_α_eV_Å": 0, "conduction_spin_splitting_meV": 0, "conduction_spin_splitting_coefficient_α_eV_Å": 0}, "ground_state": {"method": "r²SCAN+rVV10", "program": "dft", "energy_above_hull_meV_per_atom": 188, "magnetic_order": "none"}, "notes_on_the_results": {"notes": ["Without the coupling, neither edge is a threefold level that lies clear of the other bands, so no split-off energy is given.", "The remaining notes are on the crystal's structure and ground state.", "Its volume ends 7% smaller than in the measured structure from which it began. The calculation leaves out thermal and zero-point expansion."]}, "run_times": {"this_property": ["r²SCAN single point, 2 runs (56 atoms): 10 s (3×3×3 k-mesh) and 21 s (90 k-points) on 16 vCPUs (Intel Xeon).", "r²SCAN single point with band energies, 2 runs (56 atoms, 3×3×3 k-mesh): 12 s (bands at 76 k-points) and 14 s (bands at 108 k-points) on 16 vCPUs (AMD EPYC).", "r²SCAN+SOC single point with band energies (56 atoms, 3×3×3 k-mesh, with a search for the band edges over many further k-points): 36 s on 16 vCPUs (Intel Xeon).", "Together these used 25 vCPU-minutes."]}}